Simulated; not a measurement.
{"formula": "Cs2GaNpBr6", "space_group": "C2/m", "property": "refractive index and optical absorption", "method": {"name": "r²SCAN+rVV10 by independent particles, moved to HSE06's gap, without excitons, local fields, phonons or spin–orbit coupling", "program": "dft", "known_error": "We have no test on magnets, and in our tests on 54 other crystals with direct gaps over 1.2 eV, it missed the refractive index measured below the gap by 3% on average."}, "notes": ["In a magnet one shift for all transitions is crude, and those within an ion's own shell, which colour many such crystals, are missing. With Np, spin–orbit coupling could lower the edge by anything from almost nothing to about 1.2 eV, and no value from this spectrum is corrected for that. If p, d or f levels of Np form a band edge, spin–orbit coupling mixes them, which can brighten a weak or forbidden transition, though not one that parity forbids. r²SCAN+rVV10 misplaces the f levels of Np, so the transitions from or to them are unreliable.", "Spin–orbit coupling, which is left out, splits a partly filled f shell, and may change the gap and this spectrum markedly.", "The onsets share the error of HSE06's gap. We have no test on such magnets, and in our tests on four magnetic dioxides of actinides HSE06 missed the measured gap by 0.3 eV on average.", "Coordinates of k are in the reciprocal axes of the conventional cell.", "The remaining notes are on the crystal's structure and ground state.", "A partly filled 5f shell has several states in r²SCAN, and a calculation can end in one that is up to 0.1 eV per atom above the lowest, with another gap and another ranking of the magnetic orders. An order of the 5f electrons can distort a crystal far more here than it really does: in our tests it strained a cubic one by 3.5%.", "The ground state's moments on neptunium are the spins alone, without the orbital moments that spin–orbit coupling brings. The real moments on neptunium, and their order, may be quite different, or they may vanish.", "r²SCAN puts the filled 5f levels of neptunium too high and the empty ones too low, so the real gap may be much wider than r²SCAN's, as it was by 1.5 to 2 eV in our tests of three dioxides.", "r²SCAN+rVV10 can choose the wrong magnetic order, or give one to a crystal that really has none."], "caution": "The crystal's structure or ground state is in some doubt; see the notes after the results.", "values": {"refractive_index_at_long_wavelengths": 1.82, "electronic_permittivity": 3.31, "refractive_index_at_589_nm": 1.86, "refractive_index_at_589_nm_by_polarisation": {"along b": 1.85, "at 25° from a": 1.85, "at 11° from c": 1.89}, "birefringence_at_long_wavelengths": 0.04, "birefringence_at_589_nm": 0.046, "abbe_number": 25, "onset_of_direct_absorption_at_1_per_μm_eV": 3.58, "onset_above_band_gap_eV": 0.3, "onset_of_direct_absorption_at_10_per_μm_eV": 4.59, "direct_absorption_at_589_nm_per_μm": 0, "efficiency_of_an_ideal_solar_cell_0.5_μm_thick_by_direct_absorption_percent": 0.8}, "structure": {"cell": {"a": 14.081, "b": 7.964, "c": 8.493, "beta": 125.94}, "sites": [["Cs", "4i", 0.2527, 0, 0.7502], ["Ga", "2a", 0, 0, 0], ["Np", "2d", 0, 0.5, 0.5], ["Br", "4i", 0.2563, 0, 0.1754], ["Br", "8j", 0.0425, 0.2504, 0.303]], "relaxed_in": "r²SCAN+rVV10", "starting_structure": "a calculated one from the Alexandria database"}, "ground_state": {"method": "r²SCAN+rVV10", "program": "dft", "energy_above_hull_meV_per_atom": 69, "magnetic_order": "ferromagnetic", "kind_of_order_is_decided_in_this_method": false}, "notes_on_the_results": {"notes": ["Every transition is moved up by 1.61 eV, which makes the least direct gap 3.38 eV, as in HSE06. The band gap in HSE06 is 3.29 eV, and without phonons nothing is absorbed between the two.", "The transition across r²SCAN+rVV10's least direct gap, at the zone-boundary point k = (0, 0, 0.5), is forbidden or nearly so: its Kane energy 2|p|²/m is under 0.01 eV. The first transition at that point whose mean Kane energy is 1 eV or more lies 1.36 eV higher.", "The polarisations' onsets lie close together: their spread, from where one reaches 1 per μm to where all do, is 0.05 eV.", "Up to 10 eV, the mean ε₂, smoothed by 0.1 eV, has peaks of 1.5 at 4.8 eV, 2.2 at 6.1 eV and 4.6 at 7.8 eV.", "The remaining notes are on the crystal's structure and ground state.", "The crystal's relaxation began in space group Immm with 10 atoms in the primitive cell, and didn't keep that symmetry.", "The magnetic order is undecided, since the lowest states are too close to rank with confidence.", "The gap depends on the order: in r²SCAN+rVV10 and on the same k-points, another state, with opposed spins and no net moment, has a gap that is 0.11 eV wider."]}, "run_times": {"this_property": ["HSE06 single point with band energies, 2 runs (10 atoms, 3×3×3 k-mesh, bands at 5 k-points, spin-polarised): 6.3 to 7.1 min each on 16 vCPUs (Intel Xeon).", "PBEsol+U single point, 3 runs (10 atoms, 2×2×2 k-mesh, spin-polarised): 12 to 84 s each on 4 vCPUs (Intel Xeon), summing to 2.3 min.", "PBEsol+U search for the lowest filling of the orbitals (10 atoms, 2×2×2 k-mesh, spin-polarised, light settings): 1.8 min on 4 vCPUs (Intel Xeon).", "r²SCAN+rVV10 single point with independent-particle optics, 2 runs (10 atoms, 120 k-points, spin-polarised): 97 s (1 k-point for the optics, 34 empty bands) and 6.7 min (77 empty bands, k·p interpolation between the k-points) on 16 vCPUs (Intel Xeon).", "Together these used 6.1 vCPU-hours."]}}